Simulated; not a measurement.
{"formula": "Ca3BiN", "space_group": "Pm-3m", "property": "point defect", "of": {"defect": "Bi vacancy"}, "method": {"name": "DD-RSH-CAM supercell at one k-point, with the atoms held where r²SCAN left them after a search in PBEsol, and corrected for its size", "program": "VASP 6.6.1, with our DFT code for the band gap and the permittivities, our DFT code for the step to the valence-band top, and pydefect 0.10.1 for the correction", "known_error": "Seven anion vacancies' levels were 0.2 eV from measured ones on average. Any check of this hybrid's levels against measurement, here or in the notes, used r²SCAN's step from the supercell's highest filled level to the valence-band top. None was repeated with the hybrid's own step, which is used here. That step is calculated in our DFT code, and is taken to be the same in VASP."}, "notes": ["Charges from +3 to +1 were calculated, in a supercell of 50 atoms whose images lie 10.9 Å apart. There, at one mean-value k-point, away from Γ, VASP relaxed five defect structures with PBEsol, and then, with r²SCAN, the best at each charge that the defect held. A relaxation stops, often at its first step in the second functional, once it is predicted to gain under 4 meV more in the first or 8 meV in the second, and that gain is counted. One that runs out of steps may have up to 50 meV left. The size correction (after Kumagai and Oba) uses a static permittivity of 24.", "A shallow level's depth isn't the hybrid's own, since the model takes its mass and permittivity from the study in r²SCAN.", "The remaining notes are on the crystal's structure and ground state.", "The ground state's two gaps alone don't show whether spin–orbit coupling has inverted the bands.", "Without spin–orbit coupling, the gap in r²SCAN of a compound of Pb, Bi or Po can be far wider than the real one, as it is in PbTe and Bi₂Te₃.", "With spin–orbit coupling a gap in r²SCAN is usually too narrow, unless the bands are inverted, so it needn't be nearer the real one than the gap without."], "caution": "Some of these results are doubtful; see the notes after them.", "structure": {"cell": {"a": 4.885}, "sites": [["Ca", "3c", 0, 0.5, 0.5], ["Bi", "1a", 0, 0, 0], ["N", "1b", 0.5, 0.5, 0.5]], "relaxed_in": "r²SCAN", "starting_structure": "a measured one from the Crystallography Open Database"}, "values": {"host_band_gap_eV": 1.08, "stable_charges": [2, 1, 0], "further_charges_may_be_stable": true, "transition_levels": [{"charges": "+2/+1", "above_valence_band_eV": 0.12, "below_conduction_band_eV": 0.96}, {"charges": "+1/0", "above_valence_band_eV": 1.08, "below_conduction_band_eV": 0.0, "kind": "shallow donor"}]}, "ground_state": {"method": "r²SCAN", "program": "our DFT code", "energy_above_hull_meV_per_atom": 0, "magnetic_order": "none"}, "notes_on_the_results": {"notes": ["VASP then ran DD-RSH-CAM on three of the defect's structures and on the perfect cell, with the atoms held. Those are the states that were stable in r²SCAN or might become so, and the hybrid hasn't tested any other charge. The valence-band top is the perfect cell's highest level, moved by DD-RSH-CAM's own step from its k-point to the true top, and the gap of 1.1 eV is DD-RSH-CAM's by our DFT code. These values leave out spin–orbit coupling, which narrows the ground state's gap by 0.34 eV. The step from the perfect cell's highest filled level to the valence-band top is 0.54 eV, by two DD-RSH-CAM runs in our DFT code on r²SCAN's structures: the perfect supercell at its one k-point, and the crystal's own cell on a k-mesh. Having only one k-point shifts that level, usually downwards through the exact exchange, and counting the step from it cancels that error. DD-RSH-CAM's share of exact exchange falls from 100% at short range to 10% at long range, which is the inverse of the crystal's electronic permittivity, and is half way between at 0.4 Å.", "As the Fermi level rises through the gap, the defect's charge goes from +2 to +1, then 0. (+2/+1) lies 0.12 eV above the valence-band top and 0.96 eV below the conduction-band bottom. (+1/0) is shallow: no supercell had that charge, and a hydrogen-like model with a calculated band mass of 0.32 free-electron masses binds it by under 0.01 eV. No negative state was found to be stable in the gap.", "Counting from the valence-band top, the study from r²SCAN's energies, in HSE06's gap of 1.1 eV, has (+2/+1) at 0.13 eV; (+1/0) shallow, under 0.01 eV from the conduction-band bottom by a hydrogen-like model. That puts (+2/+1) 0.92 eV below HSE06's conduction-band bottom.", "At a charge of +2, with one unpaired electron, its 12 nearest Ca (at first 3.45 Å away) move about 0.1 Å outwards. At a charge of +1, its 12 nearest Ca (at first 3.45 Å away) move about 0.05 Å outwards.", "No run was made at a charge of 0, so a deeper state there isn't ruled out. No run was made at a negative charge, since the search stops where PBEsol shows no level of the defect's own for more electrons, so such a state isn't ruled out. That near the valence-band top, and at so high a charge, (+2/+1) may not lie in the gap at all, given the error of the correction for the cell's size."]}, "run_times": {"this_property": ["Our DFT code, r²SCAN DFPT permittivity and Born charges with their ground state (5 atoms, 500 k-points, 2,916-point k-mesh for the density and further k-points of its own for the field's response): 71 s on 4 vCPUs (AMD EPYC).", "Our DFT code, RPA@r²SCAN dielectric matrix at one q-point with its ground state (5 atoms, 4 k-points, 1,047 empty bands, 150 eV screening cutoff): 8 s on 16 vCPUs (AMD EPYC).", "Our DFT code, DD-RSH-CAM single point (5 atoms, 128 k-points): 16 s on 16 vCPUs (AMD EPYC).", "Our DFT code, HSE06 single point (5 atoms, 128 k-points): 8 s on 16 vCPUs (AMD EPYC).", "Our DFT code, r²SCAN single point with band energies (5 atoms, 256 k-points, bands at 4 k-points): 8 s on 4 vCPUs (Intel Xeon).", "Our DFT code, r²SCAN DFPT Γ-point phonons, permittivity and Born charges with their ground state (5 atoms, 500 k-points, 2,916-point k-mesh for the density and further k-points of its own for the field's response): 59 s on 4 vCPUs (AMD EPYC 9R45).", "pydefect, finite-size charge corrections, 11 runs: 2 to 4 s each on 4 vCPUs, summing to 27 s.", "Our DFT code, DD-RSH-CAM single point of the perfect supercell for the step to the valence-band top (50 atoms, 1 k-point): 49 s on 16 vCPUs (Intel Xeon).", "Our DFT code, DD-RSH-CAM single point with band edges for the step to the valence-band top (5 atoms, 125 k-points): 19 s on 16 vCPUs (Intel Xeon).", "Its runs, timed or not, include those on the perfect crystal, and the semilocal search for the defect's structures."]}}